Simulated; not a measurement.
{"formula": "BaSe2O5", "space_group": "P2_1/c", "property": "Seebeck coefficient against doping and temperature", "of": {"carriers": "electrons"}, "method": {"name": "Boltzmann equation at a constant relaxation time, on r²SCAN's bands with spin–orbit coupling", "program": "The DFT code and BoltzTraP2 26.3.1", "known_error": "In our only tests with gaps over 1 eV in r²SCAN, on three oxides and TiCoSb, whose gaps reach 2.2 eV, it fell short of all 14 measured coefficients, typically by a third. Our checks add no k-points between the lines that a note describes, so a value can occasionally be off by several times what they show, above all where many bands cross near an edge, as in a supercell."}, "notes": ["Each mass is that of one parabolic band with as many electrons and the same conductivity or Seebeck coefficient.", "While one sign of carrier conducts, the coefficient depends on how the relaxation time changes with energy, and not on its length. The second set of values has scattering in proportion to the density of states, which in doped crystals missed measurements by more, nearly always falling short, and sometimes had the wrong sign.", "The highest power factor is sought among the dopings of 10¹⁷ to 10²¹ per cm³ that give the coefficient the carriers' own sign, and leave the Fermi level within 0.5 eV of the gap.", "Doping only moves the Fermi level in the static crystal's bands, which is crude at 10²¹ per cm³. Phonon drag and polarons are left out, and whether the crystal can be so doped or so heated isn't calculated.", "The remaining notes are on the crystal's structure and ground state.", "The gap in r²SCAN is typically 20 to 30% too narrow, by our tests."], "caution": "Some of these results are doubtful; see the notes after them.", "structure": {"cell": {"a": 4.577, "b": 11.756, "c": 9.786, "beta": 92.48}, "sites": [["Ba", "4e", 0.2434, 0.1692, 0.4619], ["Se", "4e", 0.1852, 0.6053, 0.7436], ["Se", "4e", 0.2688, 0.5808, 0.355], ["O", "4e", 0.1169, 0.0358, 0.1578], ["O", "4e", 0.1554, 0.1566, 0.7584], ["O", "4e", 0.2335, 0.6913, 0.4598], ["O", "4e", 0.2404, 0.5585, 0.9043], ["O", "4e", 0.2887, 0.6388, 0.2001]], "relaxed_in": "r²SCAN", "starting_structure": "a calculated one from the Materials Project"}, "values": {"net_doping_per_cm3": [1e+18, 1e+19, 1e+20, 1e+21], "seebeck_coefficient_microvolt_per_K": {"300 K": [-683, -485, -286, -95], "600 K": [-743, -545, -346, -151], "900 K": [-774, -575, -377, -178]}, "seebeck_coefficient_with_scattering_by_density_of_states_microvolt_per_K": {"300 K": [-682, -484, -286, -80], "600 K": [-734, -536, -338, -141], "900 K": [-769, -570, -372, -176]}, "seebeck_coefficient_by_axis_microvolt_per_K": {"best conducting": {"300 K": [-687, -488, -290, -98], "600 K": [-746, -548, -349, -153], "900 K": [-776, -577, -379, -179]}, "second": {"300 K": [-627, -429, -228, -21], "600 K": [-673, -474, -275, -74], "900 K": [-706, -507, -309, -110]}, "third": {"300 K": [-667, -469, -269, -59], "600 K": [-711, -513, -314, -115], "900 K": [-750, -551, -353, -160]}}, "conductivity_over_relaxation_time_1e18_per_ohm_m_s": {"300 K": [0.012, 0.12, 1.2, 11], "600 K": [0.011, 0.11, 1.1, 10], "900 K": [0.0098, 0.098, 0.97, 9.2]}, "conductivity_over_relaxation_time_by_axis_1e18_per_ohm_m_s": {"best conducting": {"300 K": [0.033, 0.33, 3.3, 31], "600 K": [0.031, 0.31, 3.1, 29], "900 K": [0.028, 0.28, 2.8, 27]}, "second": {"300 K": [0.002, 0.02, 0.19, 0.93], "600 K": [0.0011, 0.011, 0.1, 0.65], "900 K": [0.00071, 0.007, 0.068, 0.49]}, "third": {"300 K": [0.00064, 0.0064, 0.063, 0.49], "600 K": [0.00047, 0.0047, 0.046, 0.37], "900 K": [0.00037, 0.0037, 0.036, 0.31]}}, "fermi_level_above_the_conduction_band_bottom_eV": {"300 K": [-0.15, -0.09, -0.03, 0.06], "600 K": [-0.35, -0.23, -0.1, 0.04], "900 K": [-0.55, -0.38, -0.19, 0.01]}, "conductivity_mass_in_electron_masses": {"300 K": [2.3, 2.3, 2.4, 2.6], "600 K": [2.6, 2.6, 2.6, 2.8], "900 K": [2.9, 2.9, 2.9, 3.1]}, "seebeck_mass_in_electron_masses": {"300 K": [4.4, 4.3, 4.2, 3.4], "600 K": [3.5, 3.5, 3.4, 3.1], "900 K": [2.9, 2.9, 2.9, 2.6]}, "highest_power_factor_over_relaxation_time_1e10_W_per_m_K2_s": {"300 K": 13, "600 K": 23, "900 K": 29}, "doping_at_that_power_factor_per_cm3": {"300 K": 4e+20, "600 K": 7e+20, "900 K": 9e+20}, "seebeck_coefficient_at_that_power_factor_microvolt_per_K": {"300 K": -174, "600 K": -176, "900 K": -185}, "gap_of_these_bands_eV": 3.94}, "ground_state": {"method": "r²SCAN", "program": "dft", "energy_above_hull_meV_per_atom": 0, "magnetic_order": "none"}, "notes_on_the_results": {"notes": ["The bands have a gap of 3.94 eV, against a gap of 3.94 eV without spin–orbit coupling.", "Within 0.3 eV of their bottom, the conduction bands have minima at the zone-boundary point k = (0.5, 0.5, −0.5) (one valley), at the zone-boundary point k = (0.5, 0, −0.5) (one valley, 0.01 eV higher), at the zone-boundary point k = (0.5, 0, 0) (one valley, 0.09 eV higher) and at the zone-boundary point k = (0.5, 0.5, 0) (one valley, 0.13 eV higher). Here k is in the reciprocal axes of the conventional cell. Valleys with a barrier of under 15 meV between them count as one. Where two bands cross, the interpolation can make the crossing look like a valley.", "The sums count the calculated bands' states within 1.2 eV of the band edges, with BoltzTraP2's limit on the Fermi function's argument (fd._FD_XMAX) set to 60. For the second set, our script finds the mean squared velocity at each energy in bins of 0.005 meV, on up to eight randomly shifted k-meshes.", "BoltzTraP2 interpolated the bands from 504 k-points that symmetry leaves distinct, and misses further points near the edges by about 1 meV. The crystal's lattice planes lie up to 11.8 Å apart, so each k-point near a band edge was put on a line of 16 across the zone, at right angles to those planes. As a check, the sums were repeated with lines of half as many, and with a Fourier series that is smoother from one line to the next, each time with other random shifts. That changes the given tables of Seebeck coefficients and conductivities by 3% or less, with a coefficient's size taken as at least 86 μV/K and at most 500.", "The values without an axis are for grains of all orientations side by side. In so low a symmetry the axes are the conductivity's principal ones, which are found anew at each doping and temperature. It can conduct under 5% as well along the second and along the third as it does at best, so the coefficient there is of little use."]}, "run_times": {"this_property": ["r²SCAN+SOC single point with band energies, 3 runs (32 atoms, 20 k-points): from 53 s (bands at 29 k-points) to 2.3 min (bands at 88 k-points) on 16 vCPUs (AMD EPYC), summing to 4.7 min.", "r²SCAN+SOC single point with band energies, 3 runs (32 atoms, 20 k-points, bands at 123 k-points): 2.1 to 7.8 min each on 16 vCPUs (Intel Xeon), summing to 16 min.", "BoltzTraP2, band interpolation and Boltzmann transport, 3 runs (32 atoms, 26 bands): from 21 s (272 irreducible k-points) to 31 s (504 irreducible k-points) on 4 vCPUs (AMD EPYC), summing to 75 s.", "BoltzTraP2, band interpolation and search for valleys (32 atoms, 26 bands, 141 irreducible k-points): 2 s on 4 vCPUs (AMD EPYC).", "Together these used 5.5 vCPU-hours."]}}